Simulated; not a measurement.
{"formula": "CdS", "space_group": "F-43m", "property": "spin–orbit splittings at the band edges", "method": {"name": "r²SCAN with spin–orbit coupling", "program": "dft", "known_error": "In our tests on 11 semiconductors with no atom heavier than tellurium, r²SCAN's split-off energies were typically 5% under the measured ones (in Carrier and Wei, arXiv:cond-mat/0403409), while its gaps are usually too narrow, and its spin splittings have had only one test against measurement (Sakano et al., arXiv:1205.3005)."}, "notes": ["The bands, and so the gap, were made self-consistent with spin–orbit coupling, with no atom moved.", "The remaining notes are on the crystal's structure and ground state.", "The gap in r²SCAN is typically 20 to 30% too narrow, by our tests."], "structure": {"cell": {"a": 5.878}, "sites": [["Cd", "4a", 0, 0, 0], ["S", "4c", 0.25, 0.25, 0.25]], "relaxed_in": "r²SCAN", "starting_structure": "a measured one from the Crystallography Open Database"}, "values": {"r²SCAN_gap_without_the_coupling_eV": 1.54, "r²SCAN_gap_with_the_coupling_eV": 1.53, "valence_top_at": "Γ", "conduction_bottom_at": "Γ", "valence_split_off_energy_eV": 0.042, "valence_spin_splitting_meV": 1, "conduction_spin_splitting_meV": 0, "conduction_spin_splitting_coefficient_α_eV_Å": "under 0.05"}, "measured": ["The measured band gap is 2.5 eV, at an unstated temperature, taken here to be of the form with space group F-43m (quoted by Jana and Śmiga, arXiv:2611.38481, 2026).", "A measured gap includes the effects of vibrations and of spin–orbit coupling, which usually narrow it, and an optical one is lower again by the exciton's binding. Where the gap is indirect, a value that isn't said to be direct or indirect may be the lowest direct gap.", "Measured: band gap 2.5 eV (β, zincblende).", "Measured: band gap 2.4 eV (zincblende, 300 K, direct).", "Measured: band gap 2.41 eV (cubic)."], "ground_state": {"method": "r²SCAN", "program": "dft", "energy_above_hull_meV_per_atom": 0, "magnetic_order": "none"}, "notes_on_the_results": {"notes": ["Without the coupling, the valence edge at Γ is a threefold level. With it, the edge there is fourfold, counting spins, and a twofold level lies 42 meV lower, which is the split-off energy.", "Without the coupling, the conduction edge isn't a threefold level that lies clear of the other bands, so it gets no split-off energy.", "Spins at the valence edge: the band's two branches lie 1.0 meV apart. The edge lies 0.010 Å⁻¹ from Γ, where time reversal makes them meet, and under 1 meV higher than the band there. At Γ the level is fourfold, or nearly, so no one Rashba coefficient describes it. In the directions that were tried, a step of 0.004 Å⁻¹ parts the two levels nearest the gap as an α of up to 0.05 eV Å would, which doesn't count.", "Spins at the conduction edge: the band's two branches lie within 1 meV of each other. Near Γ they have no splitting that is linear in k, or one with a coefficient under 0.05 eV Å."]}, "run_times": {"this_property": ["r²SCAN+SOC single point with band energies (2 atoms, 6×6×6 k-mesh, with a search for the band edges): 11 s on 4 vCPUs (Intel Xeon)."]}}